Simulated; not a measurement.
{"molecule": "Zr(NCO)4", "what": "The cross section and rate for the ionisation of tetrakis(isocyanato)zirconium by electrons, with its polarisability, in the gas", "formula": "C4N4O4Zr", "ligands": {"NCO": "isocyanato"}, "about": "Each species is calculated as one molecule in vacuum, in its lowest form found. Molecules are chosen to fill series, and some have never been made.", "series": ["The ions of M(NCO)4, in the gas", "The ions of ZrX4, in the gas", "The ions of ZrCl₄₋ₙ(NCO)ₙ, in the gas", "The ions of Zr(NCO)₄₋ₙ(NMe2)ₙ, in the gas", "The ions of Zr(NCO)₄₋ₙ(OMe)ₙ, in the gas"], "method": {"structure": "The lowest form found of the neutral, a singlet, from starts that the learned potential OrbMol-v2 proposed. It was relaxed in ωB97X-D3(BJ), in PySCF.", "cross_section": "The binary-encounter-Bethe (BEB) model of Kim and Rudd (Phys. Rev. A 50, 3954), a formula with no fitted constant, on the binding and kinetic energies of Hartree–Fock orbitals from PySCF 2.15.1. Those are in def2-TZVP. The level with the largest share (97%) of the orbital that ωB97X-D3(BJ)'s ion lacks is moved to ωB97M-V's vertical ionisation energy, as is any that lies above that, and the others keep Hartree–Fock's energies, which are often too deep. The rates depend strongly on those levels, so they're rougher than the peak. It's the total over all the ions that a collision gives, but leaves out excitation followed by autoionisation. Orbitals of like energies are listed together. Atoms beyond Ne have that basis uncontracted, and SBKJC core potentials, after Huo and Kim (Chem. Phys. Lett. 319, 576). Ionisation from those cores is left out.", "on_G₀W₀'s_levels": "The same sum, on ωB97X-D3(BJ)'s orbitals in that basis, with their binding energies from PySCF's G₀W₀ (density-fitted, by analytic continuation), and with no level moved. Each estimates a band of the photoelectron spectrum, without spin–orbit coupling, though beyond about 20 eV a real band often breaks up into satellites. Levels that DFT puts deeper than 40 eV only keep DFT's energies, and are marked so. A level's make-up is Löwdin's, in the free atoms' orbitals.", "dipole_and_polarisability": "ωB97M-V without its VV10 term, in PySCF, with all electrons in x2c-TZVPPall and diffuse functions. The polarisability is the electronic part alone, from the dipole in small static fields."}, "checks_against_measurements": ["On 1 measured peak cross section of a transition metal's compound, BEB on Hartree–Fock's levels is off by 0.30 Å² (2.0%), but that is too few to judge. BEB on G₀W₀'s levels is off by 9.7%.", "The rates, and the cross sections away from the peak, aren't checked.", "On 23 measured first photoelectron bands of transition metals' compounds (mostly closed shells), G₀W₀ is off by a mean of 0.25 eV (2.6%) and at most 0.7 eV, which passes the limit of 5% that was set beforehand. Their deeper levels aren't checked.", "On 16 measured polarisabilities (of hydrides, halides, three metallocenes and OsO4), ωB97M-V is off by a mean of 0.31 Å³ (3.6%), which passes the limit of 6% that was set beforehand, as do its trends. It had no case like this one, so this counts as unchecked."], "vertical_ionisation_energy_eV": {"ωB97M-V": 11.17, "PBE0-D3(BJ)": 10.57, "r²SCAN-D4": 10.11, "B2GP-PLYP-D3(BJ)": 11.02}, "Hartree–Fock_orbitals_[binding_eV,kinetic_eV,electrons]": [[12.4, 50.5, 6, "moved to the ionisation energy"], [13.0, 48.1, 6], [13.4, 47.2, 4], [18.1, 46.7, 16], [19.1, 56.9, 8], [20.8, 68.4, 8], [34.0, 59.9, 8], [40.4, 75.2, 8], [44.1, 40.8, 6], [71.4, 27.8, 2], [310.8, 436.0, 8], [424.3, 601.8, 8], [561.4, 794.4, 8]], "BEB_cross_section_Å²": {"12 eV": 0.188, "15 eV": 1.4, "20 eV": 4.13, "30 eV": 10.1, "50 eV": 16.0, "70 eV": 18.2, "100 eV": 18.9, "200 eV": 16.3, "500 eV": 10.2, "1000 eV": 6.34}, "its_peak": {"eV": 96, "Å²": 18.9}, "BEB_rate_coefficient_for_Maxwellian_electrons_m³_per_s": {"kT = 2 eV": {"value": 1.9e-16, "with_the_methods'_highest_and_lowest_ionisation_energies": [1.9e-16, 3.1e-16]}, "kT = 3 eV": {"value": 1.9e-15, "with_the_methods'_highest_and_lowest_ionisation_energies": [1.9e-15, 2.6e-15]}, "kT = 5 eV": {"value": 1.6e-14, "with_the_methods'_highest_and_lowest_ionisation_energies": [1.6e-14, 1.9e-14]}, "kT = 10 eV": {"value": 9.9e-14, "with_the_methods'_highest_and_lowest_ionisation_energies": [9.9e-14, 1.1e-13]}}, "on_G₀W₀'s_levels": {"G₀W₀_levels_[binding_eV,kinetic_eV,electrons,make-up]": [[11.3, 54.0, 6, "60% N 2p, 37% O 2p"], [11.8, 51.2, 6, "57% N 2p, 37% O 2p"], [12.3, 49.8, 4, "48% N 2p, 38% O 2p"], [16.2, 47.0, 16, "41% O 2p, 36% C 2p"], [16.6, 57.4, 6, "38% N 2p, 27% O 2p"], [16.9, 59.9, 2, "36% O 2p, 36% N 2p"], [18.0, 68.1, 8, "42% O 2p"], [28.8, 61.5, 8, "44% N 2s, 26% C 2p"], [34.3, 76.4, 8, "55% O 2s"], [38.8, 40.6, 6, "95% Zr 4p"], [62.8, 27.9, 2, "95% Zr 4s", "DFT's"], [283.9, 435.2, 8, "99% C 1s", "DFT's"], [392.9, 601.2, 8, "100% N 1s", "DFT's"], [524.7, 793.7, 8, "100% O 1s", "DFT's"]], "BEB_cross_section_Å²": {"12 eV": 0.171, "15 eV": 1.78, "20 eV": 5.68, "30 eV": 12.5, "50 eV": 19.1, "70 eV": 21.4, "100 eV": 21.9, "200 eV": 18.6, "500 eV": 11.5, "1000 eV": 7.15}, "its_peak": {"eV": 91, "Å²": 21.9}, "BEB_rate_coefficient_for_Maxwellian_electrons_m³_per_s": {"kT = 2 eV": 2.5e-16, "kT = 3 eV": 2.6e-15, "kT = 5 eV": 2e-14, "kT = 10 eV": 1.2e-13}, "agreement": "Its first level, at 11.32 eV, is 1% above ωB97M-V's vertical ionisation energy. Its peak is 16% above that on Hartree–Fock's levels, and its rate at kT = 3 eV is 31% above theirs."}, "in_ωB97M-V": {"dipole_moment_D": 0.03, "mean_polarisability_Å³": 20.5}, "atoms_in_ωB97X-D3(BJ)_Å": "Zr 0.000 0.000 0.000; O -4.288 -0.964 0.112; C -3.152 -0.704 0.085; N -1.977 -0.435 0.055; O 1.977 -1.726 3.528; C 1.453 -1.266 2.594; N 0.910 -0.790 1.627; O 1.746 -1.709 -3.655; C 1.286 -1.257 -2.683; N 0.811 -0.790 -1.679; O 0.549 4.363 -0.037; C 0.403 3.206 -0.025; N 0.253 2.009 -0.012", "run_times": ["ωB97X-D3(BJ) relaxations of a neutral species, with its vibrations, and its single points in four functionals and with spin–orbit coupling, and its ions at that structure, its Hartree–Fock orbitals and its dipole in small fields, in PySCF (13 atoms): 1,095 s on 16 vCPUs (Intel Xeon).", "ωB97X-D3(BJ) single points of a neutral and its cation, with the neutral's Hartree–Fock orbitals and G0W0 levels, in PySCF (13 atoms): 319 s on 16 vCPUs (Intel Xeon)."]}